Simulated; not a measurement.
{"property": "adsorption energy", "adsorbate": "NH2", "adsorbate_name": "amino radical", "adsorbate_formula": "H2N", "surface": "Ru(0001), with a quarter layer of O in hcp hollows (2×2)", "series": ["Adsorption of NHx on Ru(0001), with a quarter layer of O in hcp hollows (2×2), changing the number of H", "Adsorption of the radicals CH3, NH2, OH and F on Ru(0001), with a quarter layer of O in hcp hollows (2×2), changing the element", "Adsorption of NH2 on metals with adsorbed O, changing the metal, with its usual cover of O", "Adsorption of NH2 on the metals, nitrides and oxides that meet in selective deposition, changing the surface", "Adsorption of NH2 on Ru(0001), changing how the surface is ended"], "definition": "The energy of the slab with one adsorbate, less those of the relaxed clean slab and the free adsorbate, so that a negative one means binding. It has no zero-point, thermal or spin–orbit term.", "method": "Plane-wave PAW DFT, with a dipole correction and Gaussian smearing of 0.2 eV, extrapolated to none. r²SCAN+rVV10 relaxed the slabs at a cutoff of 570 eV with a shifted 2×2 mesh, and their energies are single points with a shifted 3×3 mesh. rev-vdW-DF2, vdW-DF2 and RPBE each relaxed the lowest structure and its references again, with no search of its own (so a looser form may be lower in it) and with the slab scaled to its own lattice, at 510 eV (570 for vdW-DF2). The free adsorbate is in a box, at Γ with 0.01 eV of smearing. The DFT code's cutoffs are the middle of a smooth edge, and its single points have its search for lower electronic states. The slab's runs have no spin, and that with the adsorbate was tested for a magnetic state.", "slab": "The slab was cut from the bulk crystal, with 4 atomic layers. The lowest 2 are held at the bulk's places. Its cell has 64 Ru and 4 O, and one adsorbate on one side, which is 0.99 per nm².", "search": "The learned potential PET-MAD with D3 and another learned potential proposed poses from 208 starts and 24 further moves. DFT took a few steps in 10 trials, and went on to relax 3. The search was for the whole molecule, and didn't look for its reactions, whose products may lie much lower. Starts were put in contact, so a barrier may lie between the gas and a structure here.", "known_errors": "This sort of face wasn't checked against measurements. On others r²SCAN+rVV10 mostly bound small adsorbates too strongly, with mean errors of 23% for atoms, radicals and CO on bare metals, 31% for other molecules there and 41% on bare conducting compounds. Against the RPA on its own structures, on Cu, Ru, Mo and TiN, r²SCAN+rVV10 bound molecules more strongly by 0.42 eV on average (44%, in 38 cases), and atoms and radicals by 0.45 eV (12%, in 17). rev-vdW-DF2 did so by 21% and 13%. In 70 random cases, two searches that were at least as thorough as this one differed by over 0.05 eV in five (by up to 1.2 eV, or about 50%), and in a sixth only one of them found a minimum with the molecule whole. So a lower structure is missed in a few per cent or more. In 25 cases, 1.3 to 2 times the area moved the energy by 0.02 eV on average (1%), and 0.19 at most. On ten metallic faces two more held layers moved CO's and O's energies by 0.06 eV on average (2%), and by 0.13 at most.", "adsorption_energy_eV": {"r²SCAN+rVV10": -3.06, "rev-vdW-DF2": -3.14, "vdW-DF2": -2.53, "RPBE": -2.41}, "agreement": "The 4 functionals agree on the sign. They span 0.73 eV, or 24% of r²SCAN+rVV10's value.", "in_r²SCAN+rVV10": {"geometry": {"about": "A bond here is a distance within 0.4 Å of the sum of two covalent radii, or 0.3 Å with H.", "binding": "Its N is bonded to 2 Ru of the surface.", "bonds_to_the_surface": {"adsorbate N (which had bonds to 2 H) to surface Ru": {"ang": [2.07], "bond_index_ICOBI": [0.49]}, "adsorbate N (which had bonds to 2 H) to surface Ru (which had 1 O among its neighbours)": {"ang": [2.14], "bond_index_ICOBI": [0.45]}}, "height_of_its_lowest_N_over_the_outermost_O_ang": 0.54, "its_most_changed_bonds_free_and_adsorbed_ang": {"N–H": [[1.026, 1.016], [1.026, 1.018]]}, "angles_free_and_adsorbed_deg": {"at its bonded N": [[102.8], [108.8]]}, "largest_move_in_the_slab_but_for_H_ang": {"Ru": 0.17}, "shortest_distance_to_its_periodic_images_ang": 9.26}, "parts_of_the_energy_eV": {"straining_the_slab": 0.26, "straining_the_adsorbate": 0.03, "joining_the_two_in_those_shapes": -3.35}, "rVV10's_term_within_the_whole_eV": -0.2, "bader_charges_e": {"net_on_the_adsorbate's_atoms": -0.3, "at_its_closest_bonds_before_and_after": {"surface Ru": [-0.01, 0.2], "adsorbate N (which had bonds to 2 H)": [-0.67, -1.11], "surface Ru (which had 1 O among its neighbours)": [0.24, 0.39]}}, "dipole_of_the_free_adsorbate_debye": 1.77, "work_function_clean_and_covered_eV": [5.29, 4.87], "d_band_centre_of_the_clean_site_from_the_fermi_level_eV": {"Ru": -1.64}, "moments_muB": {"free_adsorbate": 1.0, "clean_slab": 0.0, "slab_with_the_adsorbate": 0.0, "of_which_on_the_adsorbate_by_hirshfeld": 0.0}, "vibrations": {"about": "Harmonic and unscaled. The slab is fixed. Modes against the surface are rough, and those under 100 cm⁻¹ aren't listed.", "free_per_cm": [3455, 3361, 1531], "adsorbed_per_cm": [3519, 3421, 1554, 753, 730, 683, 493, 311, 255], "change_of_zero_point_energy_on_adsorption_eV": 0.21}, "other_relaxed_structures": [{"binding": "Its N is bonded to 2 Ru of the surface.", "closest_bonds": ["adsorbate N (which had bonds to 2 H) to surface Ru (which had 1 O among its neighbours), 2.08 Å", "adsorbate N (which had bonds to 2 H) to surface Ru (which had 1 O among its neighbours), 2.08 Å"], "energy_from_the_same_zero_eV": -3.01}], "structure": {"about": "In Å, from the slab's nearest atom, with z along the outward normal.", "cell_ang": [[10.788, 0.0, 0.0], [-5.394, 9.343, 0.0], [0.0, 0.0, 24.0]], "adsorbate": ["N 0.32 -1.09 1.73", "H -0.48 -1.39 2.28", "H 1.06 -0.82 2.36"], "nearest_atoms_of_the_slab": ["Ru 0.00 0.00 0.00", "Ru 1.23 -2.32 0.22", "O 2.82 -1.50 1.21", "O -2.71 -1.53 1.19", "Ru -1.34 -2.39 0.01", "Ru 2.72 0.12 0.03", "Ru -2.71 0.12 0.06", "Ru 0.02 -1.56 -2.04", "Ru -0.02 -4.56 0.05", "Ru 1.42 2.31 0.05"]}}, "as_the_other_functionals_relaxed_it": {"rev-vdW-DF2": {"lattice_longer_by_percent": 0.5, "bond_from_its_N_to_Ru_ang": 2.08}, "vdW-DF2": {"lattice_longer_by_percent": 3.6, "bond_from_its_N_to_Ru_ang": 2.13}, "RPBE": {"lattice_longer_by_percent": 1.4, "bond_from_its_N_to_Ru_ang": 2.1}}, "orbital_levels_from_the_vacuum_eV": {"about": "An empty level within 1.2 eV of the vacuum is left out.", "r²SCAN+rVV10": {"free_adsorbate": {"highest_filled": -7.51, "lowest_empty": -3.56}}}, "runs_below": "They are those on the slab with its adsorbate, and any that ran out of memory. The references' had like inputs, and are left out with their warnings. The first steps were stopped after six on purpose, which the DFT code can call a failure.", "run_times": ["relaxations with a learned potential, and not DFT (71 atoms): 22 s on one shared H100.", "search for poses with the learned potential PET-MAD-S 1.6.0 and D3 (71 atoms): 241 s on 16 vCPUs (Intel Xeon).", "r²SCAN+rVV10 first steps from several poses in the DFT code, 3 runs (71 atoms): 423 to 749 s each on 8 vCPUs (AMD EPYC).", "r²SCAN+rVV10 relaxation (71 atoms): 245 s on 8 vCPUs (AMD EPYC).", "r²SCAN+rVV10 forces at displaced structures, for vibrations, in the DFT code (71 atoms): 912 s on 8 vCPUs (AMD EPYC).", "r²SCAN+rVV10 single point (71 atoms): 1,317 s on 16 vCPUs (Intel Xeon).", "r²SCAN+rVV10 single point (71 atoms): 448 s on 8 vCPUs (AMD EPYC).", "rev-vdW-DF2 relaxation (71 atoms): 93 s on 8 vCPUs (AMD EPYC).", "rev-vdW-DF2 single point (71 atoms): 134 s on 8 vCPUs (AMD EPYC).", "vdW-DF2 relaxation (71 atoms): 230 s on 8 vCPUs (Intel Xeon).", "vdW-DF2 single point (71 atoms): 133 s on 8 vCPUs (AMD EPYC).", "RPBE relaxation (71 atoms): 166 s on 8 vCPUs (Intel Xeon).", "RPBE single point (71 atoms): 86 s on 8 vCPUs (AMD EPYC)."]}